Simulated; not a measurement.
{"formula": "Sc4GaSiO", "space_group": "Cmcm", "property": "electric field gradients and quadrupole couplings", "method": {"name": "r²SCAN", "program": "dft", "known_error": "In our tests on 74 crystals, none a known magnet or with a U, 83 quadrupole couplings lay typically 10% from the measured ones, but small ones can be far off, and in four salts with nearly degenerate d orbitals Fe's Mössbauer splittings were mostly 1.6 to 3 times too large."}, "notes": ["The gradients are for atoms at rest. Vzz is the tensor's principal value of largest size. A coupling is the size of eQVzz/h, for the isotope's tabulated quadrupole moment Q (Stone, IAEA, INDC(NDS)-0833, 2021). A site's number counts its element's sites in the structure's order.", "The gradients are those of the magnetic state, whose order, uneven filling of the orbitals or slight distortion can give a site a gradient or an asymmetry that the structure's symmetry forbids. Where it makes a site's atoms differ, the largest is given. An NQR line leaves out the hyperfine field of that order, which would split it.", "The remaining notes are on the crystal's structure and ground state.", "r²SCAN can give a metal moments that are too large, or that the real one lacks, and can choose the wrong order."], "caution": "Some of these results are doubtful; see the notes after them.", "values": {"sites": {"Sc1": {"Vzz_1e21_V_per_m2": 0.48, "asymmetry": 0.17, "isotope": "45Sc", "quadrupole_coupling_size_MHz": 2.54, "highest_NQR_line_MHz": 0.543}, "Sc2": {"Vzz_1e21_V_per_m2": 0.72, "asymmetry": 0.96, "isotope": "45Sc", "quadrupole_coupling_size_MHz": 3.85, "highest_NQR_line_MHz": 0.743}, "Sc3": {"Vzz_1e21_V_per_m2": -4.1, "asymmetry": 0.29, "isotope": "45Sc", "quadrupole_coupling_size_MHz": 21.8, "highest_NQR_line_MHz": 4.64}, "Ga": {"Vzz_1e21_V_per_m2": -2.62, "asymmetry": 0.01, "Vzz_axis": "along b (towards a neighbouring Sc)", "isotope": "69Ga", "quadrupole_coupling_size_MHz": 10.8, "highest_NQR_line_MHz": 5.42}, "Si": {"Vzz_1e21_V_per_m2": -1.52, "asymmetry": 0.04}, "O": {"Vzz_1e21_V_per_m2": 3.84, "asymmetry": 0.01, "isotope": "17O", "quadrupole_coupling_size_MHz": 2.38, "highest_NQR_line_MHz": 0.714}}}, "structure": {"cell": {"a": 5.892, "b": 14.638, "c": 5.892}, "sites": [["Sc", "4c", 0, 0.0785, 0.25], ["Sc", "4c", 0, 0.4196, 0.25], ["Sc", "8d", 0.25, 0.25, 0], ["Ga", "4c", 0, 0.6112, 0.25], ["Si", "4c", 0, 0.8866, 0.25], ["O", "4c", 0, 0.2526, 0.25]], "relaxed_in": "r²SCAN", "starting_structure": "a calculated one from the Alexandria database"}, "ground_state": {"method": "r²SCAN", "program": "dft", "energy_above_hull_meV_per_atom": 80, "magnetic_order": "ferromagnetic"}, "notes_on_the_results": {"notes": ["By Löwdin's projections, Ga's p orbital along the axis of Vzz holds 1.04 electrons, and the two across it 0.98 each on average. These counts move charge from anions to cations, so they compare only between sites with like neighbours, and to about 0.03 electron. In our tests an imbalance of under 0.2 electron followed the gradient poorly.", "At Sc1, Sc2, Sc3, Si and O, a coarser mesh of k-points may change the gradient by up to a quarter, or by 0.04 × 10²¹ V/m² where it is small.", "Where the asymmetry is near 1, Vzz's sign and axis say little."]}, "run_times": {"this_property": ["r²SCAN single point with electric field gradients, 2 runs (14 atoms, spin-polarised): 46 s (420 k-points) and 1.7 min (864 k-points) on 16 vCPUs.", "r²SCAN single point (14 atoms, 420 k-points, spin-polarised): 47 s on 16 vCPUs (AMD EPYC).", "Together these used 51 vCPU-minutes."]}}